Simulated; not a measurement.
{"formula": "Li2CoO3", "space_group": "C2/m", "property": "effective masses", "method": {"name": "r²SCAN+U without spin–orbit coupling or phonons, as the bare bands' conductivity masses, averaged over each edge's carriers at 300 K", "program": "The DFT code and BoltzTraP2 26.3.1"}, "notes": ["A carrier's mass is the harmonic mean over directions.", "The distance to the next band is the least at one k-point, among the states within 0.1 eV of the edge.", "The moments are held in their order, which a real crystal may have lost at 300 K. Another order, even of nearly the same energy, can halve or double a heavy mass.", "These masses can depend strongly on the U, and with the same U two codes differed by a quarter in one of our tests. Real carriers in such a crystal may hop as small polarons, which are left out.", "Coordinates of k are in the reciprocal axes of the conventional cell.", "The remaining notes are on the crystal's structure and ground state.", "In our tests on oxides, the gap in r²SCAN with a U missed measured ones by 0.5 eV on average, and was about as often too wide as too narrow.", "r²SCAN+U can choose the wrong magnetic order, or give one to a crystal that really has none."], "caution": "Some of these results are doubtful; see the notes after them.", "structure": {"cell": {"a": 4.884, "b": 8.361, "c": 4.971, "beta": 109.84}, "sites": [["Li", "2a", 0, 0, 0], ["Li", "2d", 0, 0.5, 0.5], ["Li", "4g", 0, 0.3397, 0], ["Co", "4h", 0, 0.1706, 0.5], ["O", "4i", 0.2176, 0, 0.7239], ["O", "8j", 0.2496, 0.1811, 0.2766]], "relaxed_in": "r²SCAN+U (U = 2.3 eV on Co)", "starting_structure": "a calculated one from the Materials Project"}, "values": {"electron_mass_mₑ": 7.6, "electron_masses_by_direction_mₑ": {"along b": 4.4, "at 12° from [101]": 9.7, "at 11° from [10−1]": 16}, "electron_density_of_states_mass_mₑ": 7.2, "effective_density_of_conduction_states_at_300_K_per_cm3": 4.8e+20, "conduction_bottom_at": "zone-boundary point k = (0, 1, 0)", "distance_to_the_next_conduction_band_of_its_spin_eV": 0.15, "hole_mass_mₑ": 3.4, "hole_masses_by_direction_mₑ": {"at 6° from a": 2.4, "along b": 3.0, "at 6° from the normal to the ab plane": 6.8}, "hole_density_of_states_mass_mₑ": 3.6, "effective_density_of_valence_states_at_300_K_per_cm3": 1.7e+20, "valence_top_at": "zone-boundary point k = (0, 1, 0)", "distance_to_the_next_valence_band_of_its_spin_eV": 0.11}, "ground_state": {"method": "r²SCAN+U", "program": "dft", "energy_above_hull_meV_per_atom": 0, "magnetic_order": "antiferromagnetic"}, "notes_on_the_results": {"notes": ["The gap of these bands, 1.56 eV, is well under HSE06's, 2.82, but HSE06 can overstate the gaps of such compounds, so either may be the nearer."], "on_the_method": {"known_error": "We have no test on magnets or on bands as narrow as its electrons' and holes', whose masses depend strongly on the functional and the U, and whose real carriers often hop as small polarons."}}, "run_times": {"this_property": ["r²SCAN+U single point with band energies, 5 runs (12 atoms, 448 k-points, spin-polarised): from 14 s (bands at 67 k-points) to 50 s (bands at 320 k-points) on 16 vCPUs (Intel Xeon), summing to 2.5 min.", "BoltzTraP2, band interpolation and Boltzmann transport (12 atoms, 8 bands, 490 irreducible k-points): 11 s on 4 vCPUs (AMD EPYC).", "Together these used 40 vCPU-minutes."]}}